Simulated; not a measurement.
{"formula": "Sr2LaBiO6", "space_group": "R-3", "property": "Bader charges", "method": {"name": "r²SCAN, with Bader's analysis of the density", "program": "our DFT code", "known_error": "In our tests on over 100 crystals, our DFT code's and VASP's mean charges of an element differed by 0.01 e in the median, and by about 0.3 e at most, in perchlorates, where our DFT code's match a calculation with all the electrons."}, "notes": ["A Bader charge is not an oxidation state: in a salt it's usually smaller, and in an alloy it also counts how the atoms share the space.", "Our own script averages the atoms' charges, and gives any maximum of the density on a bond between two like atoms of a non-metal or metalloid to those atoms.", "The values leave out spin–orbit coupling.", "The remaining notes are on the crystal's structure and ground state.", "The gap in r²SCAN is typically 20 to 30% too narrow, by our tests."], "caution": "The crystal's structure or ground state is in some doubt; see the notes after the results.", "values": {"mean_charges_e": {"Sr": 1.62, "La": 2.12, "Bi": 2.58, "O": -1.32}, "mean_basin_volumes_Å3": {"Sr": 17.9, "La": 18.4, "Bi": 12.5, "O": 15.8}}, "structure": {"cell": {"a": 6.171, "c": 14.701}, "sites": [["Sr", "6c", 0, 0, 0.2668], ["La", "3a", 0, 0, 0], ["Bi", "3b", 0, 0, 0.5], ["O", "18f", 0.0339, 0.4204, 0.251]], "relaxed_in": "r²SCAN", "starting_structure": "a calculated one from the Open Quantum Materials Database"}, "ground_state": {"method": "r²SCAN", "program": "our DFT code", "energy_above_hull_meV_per_atom": 20, "magnetic_order": "none"}, "notes_on_the_results": {"notes": ["The remaining notes are on the crystal's structure and ground state.", "The crystal lies 20 meV per atom above another structure of this formula, one from the Materials Project in space group P2_1/c."]}, "run_times": {"this_property": ["Our DFT code, r²SCAN single point with Bader charges (10 atoms, 6×6×6 k-mesh): 12 s on 4 vCPUs (AMD EPYC)."]}}